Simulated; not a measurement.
{"formula": "Hf2CoAs", "space_group": "P2_1/m", "property": "orbital make-up of the electronic states", "method": {"name": "r²SCAN, with Löwdin's projections of the states", "program": "our DFT code", "known_error": "In our tests on 61 crystals, our DFT code and VASP agreed within 0.05 eV on a centre and 1 point on a share nine times in ten, but another choice of orbitals often changes a share by 10 to 60% of itself, and typically moves a centre by 0.1 eV, or by 0.3 for an early metal's d and 0.7 for a metal's p."}, "notes": ["Our DFT code projects the states on free atoms' orbitals, made orthogonal by Löwdin's method, and our own script averages over energy, so counts and shares are approximate.", "A shell's centre is the mean energy of the middle 80% of its filled states, over all its element's atoms, and its marks are the means around their 10% and 90% points. Its count includes its share of the bonds, so a formally empty shell has one too.", "Energies are from the Fermi level, and states are counted down to −12 eV, or −17 for Hf 5d, As 4s and As 4p. A shell may have gaps between its marks, so its centre is a mean and needn't be a level. Weight in a distant band can pull a mark far out, and the centre too.", "Densities of states are of both spins, and are converged to about 5%, except beside narrow peaks and in dips. Those at the Fermi level are averaged over about 0.1 eV, so beside a steep edge they take in its tail.", "The rest of the states lies in shells that aren't named, such as most elements' outer s, or in no orbital, as between the atoms. Most metals' empty p shells aren't projected on, so their neighbours' counts and shares take in part of that weight.", "These states are calculated without spin–orbit coupling, which would split Hf 5d.", "The remaining notes are on the crystal's structure and ground state.", "r²SCAN puts the magnetic metals Cr, Fe and Co too low in energy beside many of their compounds, so one that has been made can seem unstable, most of all where that element is among its competing phases."], "caution": "The crystal's structure or ground state is in some doubt; see the notes after the results.", "structure": {"cell": {"a": 5.272, "b": 3.653, "c": 7.504, "beta": 108.63}, "sites": [["Hf", "2e", 0.1895, 0.25, 0.4128], ["Hf", "2e", 0.7379, 0.25, 0.9412], ["Co", "2e", 0.1269, 0.25, 0.7897], ["As", "2e", 0.6258, 0.25, 0.291]], "relaxed_in": "r²SCAN", "starting_structure": "a calculated one, made by putting other elements into a structure from the Materials Project or the Crystallography Open Database and relaxing it with the learned potential PET-OMat"}, "values": {"filled_shells": {"Hf 5d": {"electrons_per_atom": 3.1, "centre_eV": -2.37, "lower_mark_eV": -6.4, "upper_mark_eV": -0.4}, "Co 3d": {"electrons_per_atom": 7.8, "centre_eV": -1.99, "lower_mark_eV": -3.4, "upper_mark_eV": -0.8}, "As 4s": {"electrons_per_atom": 1.5, "centre_eV": -12.27, "lower_mark_eV": -12.9, "upper_mark_eV": -8.0}, "As 4p": {"electrons_per_atom": 3.8, "centre_eV": -4.37, "lower_mark_eV": -6.3, "upper_mark_eV": -1.4}}, "states_at_the_fermi_level_per_eV_per_atom": 0.51, "mean_states_per_eV_per_atom_in_ranges_from_the_fermi_level": {"−1.5 to 0 eV": 0.86, "−0.3 to 0 eV": 0.61, "0 to 0.3 eV": 0.47, "0 to 1.5 eV": 0.55}, "shares_at_the_fermi_level_percent": {"Hf 5d": 55, "Co 3d": 28, "As 4p": 6, "the rest": 10}, "states_at_the_fermi_level_per_eV_per_atom_of_its_element": {"Hf 5d": 0.57, "Co 3d": 0.58, "As 4s": 0.009, "As 4p": 0.12}}, "ground_state": {"method": "r²SCAN", "program": "our DFT code", "energy_above_hull_meV_per_atom": 23, "magnetic_order": "antiferromagnetic"}, "notes_on_the_results": {"notes": ["Within 1.5 eV of the Fermi level the density of states, per eV and atom and averaged over about 0.1 eV, is highest (1.36) at the lower end of that range. Within 1.5 eV of the Fermi level it is lowest (0.43) at +1.45 eV.", "The remaining notes are on the crystal's structure and ground state.", "DFT often gives a metal weak moments that the real one lacks, so this one's may not be real."]}, "run_times": {"this_property": ["Our DFT code, r²SCAN single point with density of states (16 atoms, 180 k-points, 1,210-point k-mesh for the density of states, spin-polarised): 5.2 min on 16 vCPUs (AMD EPYC)."]}}